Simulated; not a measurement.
{"series": "Capture at the levels of As_Zn in wurtzite ZnO", "what_changes": "the charge", "about": "These values are gathered from the members' own records, and the series may have further members that aren't given here. A pair of members is compared in the methods that have both. The methods disagree on it if two put it in opposite orders, each by more than any stated margin, and it's otherwise too close to tell if one is within that margin. Signs are counted likewise. A percentage is null where the mean size is within the margin. Agreement between methods doesn't show that they're right.", "quantities": [{"quantity": "the level above the valence band, in eV", "methods_and_checks": ["DFT, in supercells of 120 to 224 sites, with the screened hybrid HSE06, r²SCAN with 1/ε∞ of exact exchange (DD-r²SCAN), the middle-range hybrid HISS and plain r²SCAN. Each has its own band edges and its own curves, along the line between the two charges' minima. A small v is a vacancy. HSE06's levels passed their lab check, missing 55 measured ones, mostly in Si, Ge and GaN, by 0.13 eV on average (10% of the gap), while HISS's and r²SCAN's failed it. HSE06's differences within a host missed by 0.14 eV, nearly their own mean size, its only three in oxides were about 0.4 eV too shallow, and no gate oxide or silicon nitride was checked."], "members": [{"member": "(+3/+2)", "note": "+2 is never the stable charge.", "HSE06": 2.17, "DD-r²SCAN": 2.67, "HISS": 2.96, "r²SCAN": 1.04}, {"member": "(+2/+1)", "note": "+2 is never the stable charge. Its own record has further notes.", "HSE06": 1.24, "DD-r²SCAN": 1.59, "HISS": 1.63, "r²SCAN": 0.31}], "agreement": {"margin": 0.03, "all methods": {"on_each_member's_sign": {"disagree": 0}, "on_each_pair's_order": {"disagree": 0}}, "DD-r²SCAN against HSE06": {"on_each_member's_sign": {"disagree": 0}, "on_each_pair's_order": {"disagree": 0}, "mean_difference": 0.425, "mean_absolute_difference_as_percent_of_the_mean_size": 24.9, "mean_absolute_difference_in_changes_between_members_as_percent_of_their_mean_size": 16.1}, "HISS against HSE06": {"on_each_member's_sign": {"disagree": 0}, "on_each_pair's_order": {"disagree": 0}, "mean_difference": 0.59, "mean_absolute_difference_as_percent_of_the_mean_size": 34.6, "mean_absolute_difference_in_changes_between_members_as_percent_of_their_mean_size": 43.0}, "r²SCAN against HSE06": {"on_each_member's_sign": {"disagree": 0}, "on_each_pair's_order": {"disagree": 0}, "mean_difference": -1.03, "mean_absolute_difference_as_percent_of_the_mean_size": 60.4, "mean_absolute_difference_in_changes_between_members_as_percent_of_their_mean_size": 21.5}}}, {"quantity": "the mean of the two charges' relaxation energies, in eV", "methods_and_checks": ["DFT, in supercells of 120 to 224 sites, with the screened hybrid HSE06, r²SCAN with 1/ε∞ of exact exchange (DD-r²SCAN), the middle-range hybrid HISS and plain r²SCAN. Each has its own band edges and its own curves, along the line between the two charges' minima. A small v is a vacancy. These missed their lab check: 20 in HSE06, mostly in GaN, were too large by 0.17 eV on average (53% of their mean), as an offset and not a factor, though changes within a host were good to 28%."], "members": [{"member": "(+3/+2)", "note": "+2 is never the stable charge. HSE06's, DD-r²SCAN's, HISS's and r²SCAN's rest on an extended curve."}, {"member": "(+2/+1)", "note": "+2 is never the stable charge. Its own record has further notes. r²SCAN's rests on an extended curve.", "HSE06": 1.33, "DD-r²SCAN": 1.45, "HISS": 1.61, "r²SCAN": 1.09}]}, {"quantity": "the classical barrier to capturing an electron, in eV, where the level is in the gap and the curves give one under 2.5", "methods_and_checks": ["DFT, in supercells of 120 to 224 sites, with the screened hybrid HSE06, r²SCAN with 1/ε∞ of exact exchange (DD-r²SCAN), the middle-range hybrid HISS and plain r²SCAN. Each has its own band edges and its own curves, along the line between the two charges' minima. A small v is a vacancy. These missed their lab check: half of 16 in HSE06 were 0.12 to 2.3 eV where the measured activation energy is under 0.09, so a high one doesn't show that the real capture is slow."], "members": [{"member": "(+3/+2)", "note": "+2 is never the stable charge. HSE06's, DD-r²SCAN's, HISS's and r²SCAN's rest on an extended curve.", "DD-r²SCAN": 0.09}, {"member": "(+2/+1)", "note": "+2 is never the stable charge. Its own record has further notes. r²SCAN's rests on an extended curve.", "HSE06": 0.0, "DD-r²SCAN": 0.09, "HISS": 0.02, "r²SCAN": 0.01}]}, {"quantity": "the classical barrier to capturing a hole, in eV, where the level is in the gap and the curves give one under 2.5", "methods_and_checks": ["DFT, in supercells of 120 to 224 sites, with the screened hybrid HSE06, r²SCAN with 1/ε∞ of exact exchange (DD-r²SCAN), the middle-range hybrid HISS and plain r²SCAN. Each has its own band edges and its own curves, along the line between the two charges' minima. A small v is a vacancy. These missed their lab check: half of 16 in HSE06 were 0.12 to 2.3 eV where the measured activation energy is under 0.09, so a high one doesn't show that the real capture is slow."], "members": [{"member": "(+3/+2)", "note": "+2 is never the stable charge.", "HSE06": 0.06, "r²SCAN": 0.0}, {"member": "(+2/+1)", "note": "+2 is never the stable charge. Its own record has further notes. DD-r²SCAN's and HISS's rest on an extended curve.", "HSE06": 0.01, "DD-r²SCAN": 0.01, "HISS": 0.0}]}]}